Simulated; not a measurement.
{"formula": "CuPaS3", "space_group": "Cmcm", "property": "band gap", "method": {"name": "HSE06, without phonons or spin–orbit coupling, but for the values that name the coupling", "program": "dft", "known_error": "In our three tests on gaps that end in an empty f level, HSE06 without spin–orbit coupling lay 0 to 1.1 eV above the measured optical gap."}, "notes": ["HSE06's band edges were sought on its k-mesh, at points where the ground state's bands lie at or near their edges, and where its own levels pointed to a narrower gap. So a place that symmetry doesn't fix is usually taken from those bands, and is only rough.", "The change that spin–orbit coupling makes to the gap is from HSE06 made self-consistent with it.", "Coordinates of k are in the reciprocal axes of the conventional cell.", "The remaining notes are on the crystal's structure and ground state.", "Few compounds of Pa have been made, so a missing competing phase is likelier than usual.", "The ground state's two gaps alone don't show whether spin–orbit coupling has inverted the bands."], "caution": "The crystal's structure or ground state is in some doubt; see the notes after the results.", "values": {"band_gap_eV": 0.9, "gap_type": "indirect", "valence_top_at": "Γ", "conduction_bottom_at": "near k = (0.4, 1, 0.5)", "least_direct_gap_eV": 1.09, "least_direct_gap_at": "Γ", "band_gap_with_spin_orbit_eV": 0.78, "least_direct_gap_with_spin_orbit_eV": 0.97}, "structure": {"cell": {"a": 3.77, "b": 12.471, "c": 8.553}, "sites": [["Cu", "4c", 0, 0.0199, 0.25], ["Pa", "4c", 0, 0.7624, 0.25], ["S", "4c", 0, 0.4176, 0.25], ["S", "8f", 0, 0.1575, 0.07]], "relaxed_in": "r²SCAN", "starting_structure": "a guess, made by putting other elements into another crystal's structure, and relaxing or resizing it with learned potentials"}, "ground_state": {"method": "r²SCAN", "program": "dft", "energy_above_hull_meV_per_atom": 0, "band_gap_eV": 0.23, "band_gap_with_spin_orbit_eV": 0.12, "magnetic_order": "none"}, "notes_on_the_results": {"notes": ["The remaining notes are on the crystal's structure and ground state.", "Learned potentials relaxed some other structures of this formula and put them higher, and DFT didn't calculate them, so one may still be lower."]}, "run_times": {"this_property": ["HSE06 single point with band energies, 2 runs (10 atoms, bands at 3 k-points): 57 s (48 k-points) and 91 s (96 k-points) on 16 vCPUs (AMD EPYC).", "HSE06 single point, 2 runs (10 atoms): 32 s (48 k-points) and 64 s (96 k-points) on 16 vCPUs.", "HSE06+SOC single point with band energies, 2 runs (10 atoms, 48 k-points): 6.2 min (bands at 2 k-points) and 13 min (bands at 4 k-points) on 16 vCPUs (Intel Xeon).", "Together these used 6.1 vCPU-hours."]}}